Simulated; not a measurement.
{"formula": "VMn2Ru3", "space_group": "P4/mmm", "property": "relaxed structure and formation energy", "method": {"name": "r²SCAN", "program": "dft", "known_error": "On magnetic metals in our tests, it missed measured formation enthalpies by 0.08 eV per atom and volumes by 2% on average. Its competing phases and elements may have used any of our builds. Put on one zero, their energies agreed within 0.13 meV per atom in nine of ten, but about one magnetic run in fifty ended in another state."}, "notes": ["A learned potential took the relaxation's first steps, and DFT finished it. No distortion of lower symmetry was looked for, except any that an order of spins or orbitals brings, so the crystal may be unstable against one.", "The hull is built from a list of measured and predicted phases of these elements, in the same method. Most of those were relaxed by a learned potential and then loosely by DFT, which in a few left the potential's cell as it was.", "In our tests the cohesive energies of 22 transition metals missed by 0.4 eV per atom on average, and a compound carries its elements' errors in proportion.", "The states at the Fermi level are averaged over about 0.1 eV.", "A label such as Ru1 counts that element's sites, in the structure's order.", "The formation energy is relative to bcc V, antiferromagnetic δ-Mn (lower in r²SCAN than its usual form) and hcp Ru.", "Our list of phases has no other structure of this formula, so none was compared.", "r²SCAN can give a metal moments that are too large, or that the real one lacks, and can choose the wrong order.", "r²SCAN's large moments on Mn made several metals' volumes over 5% too large in our tests."], "structure": {"cell": {"a": 3.006, "c": 8.969}, "sites": [["V", "1a", 0, 0, 0], ["Mn", "2g", 0, 0, 0.3359], ["Ru", "1d", 0.5, 0.5, 0.5], ["Ru", "2h", 0.5, 0.5, 0.159]], "relaxed_in": "r²SCAN", "before_relaxation": {"source": "a calculated one from the Alexandria database", "space_group": "P4/mmm", "cell": {"a": 3.022, "c": 8.944}, "sites": [["V", "1a", 0, 0, 0], ["Mn", "2g", 0, 0, 0.3361], ["Ru", "1d", 0.5, 0.5, 0.5], ["Ru", "2h", 0.5, 0.5, 0.1622]]}}, "values": {"formation_energy_eV_per_atom": -0.246, "energy_above_hull_meV_per_atom": 0, "cohesive_energy_eV_per_atom": 5.25, "band_gap_eV": 0.0, "states_at_fermi_level_per_eV_per_atom": 0.38, "unenhanced_sommerfeld_coefficient_mJ_per_K2_per_mol_of_atoms": 0.9, "density_g_per_cm3": 9.51, "volume_Å3_per_atom": 13.5, "magnetic_order": "antiferromagnetic", "kind_of_order_is_decided_in_this_method": true, "net_moment_μB_per_formula_unit": 0.0, "dimensions_of_bonding": 3, "is_polar": false, "nearest_neighbours_Å": {"V–Ru": 2.56, "Mn–Ru": 2.59}, "neighbours": {"V": "8 Ru at 2.56 Å, 4 V at 3.01 Å and 2 Mn at 3.01 Å", "Mn": "8 Ru (4 at 2.59 and 4 at 2.65 Å), 5 Mn (1 at 2.94 and 4 at 3.01 Å) and 1 V at 3.01 Å", "Ru1": "8 Mn at 2.59 Å and 6 Ru (4 at 3.01 and 2 at 3.06 Å)", "Ru2": "4 V at 2.56 Å, 4 Mn at 2.65 Å and 6 Ru (1 at 2.85, 4 at 3.01 and 1 at 3.06 Å)"}, "lowest_mixture_of_other_formulas": [{"formula": "VMnRu2", "space_group": "Fm-3m", "share_of_atoms": 0.667, "formation_energy_eV_per_atom": -0.286, "structure_is_from": "the Materials Project"}, {"formula": "MnRu", "space_group": "Pm-3m", "share_of_atoms": 0.333, "formation_energy_eV_per_atom": -0.122, "structure_is_by_analogy": true}], "energy_above_that_mixture_meV_per_atom": -15}, "run_times": {"relaxation_and_ground_state": ["The learned potential PET-OMat, first guess at the structure, which DFT may not use (6 atoms): 10 s on 4 vCPUs (AMD EPYC).", "r²SCAN single point, 14 runs (spin-polarised): from 7 s (6 atoms, 486 k-points, light settings) to 18 s (6 atoms, 1,024 k-points) on 4 vCPUs (AMD EPYC), summing to 3.0 min.", "r²SCAN single point, 5 runs (12 atoms, spin-polarised): from 8 s (300 k-points, light settings) to 15 s (512 k-points) on 16 vCPUs (AMD EPYC), summing to 54 s.", "r²SCAN relaxation (6 atoms, 432 k-points, spin-polarised, 5 steps): 18 s on 4 vCPUs (AMD EPYC).", "r²SCAN relaxation, 2 runs (12 atoms, spin-polarised): 9 s (216 k-points, 5 steps) and 15 s (288 k-points, 4 steps) on 16 vCPUs (AMD EPYC).", "r²SCAN single point with band energies (12 atoms, 512 k-points, bands at 155 k-points, spin-polarised): 20 s on 16 vCPUs (AMD EPYC).", "Together these used 40 vCPU-minutes."]}}